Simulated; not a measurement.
{"material": "bilayer RhTe₂", "family": "van der Waals bilayers", "design": {"layer": "RhTe2"}, "joint": "bilayer RhTe₂", "method": "Two layers in vacuum, at 0 K, with their atoms and lattice relaxed in r²SCAN+rVV10 (PAW, 500 eV, and 700 eV for the lattice). They are also pressed up to 1.2 Å closer and relaxed again, and the lower minimum is kept. Stiffnesses are those between the layers' centres of mass, with each plane of atoms free to move as a whole, and that for shear is the mean of two directions. The parted layers keep the joint's lattice. Where a crystal has two unlike gaps that alternate, only one is calculated. Band gaps are found on a k-mesh, where any spin–orbit shift is r²SCAN's, and any shift to HSE06 is interpolated from a mesh that may be coarser. Energies and forces have no spin–orbit coupling or dipole correction. No other stacking, magnetic order or charge-density wave is sought.", "check_against_measurements": {"summary": "Against the shear modes of few-layer graphene, hBN and 18 stacks of chalcogenides, measured by Raman scattering or pump and probe, the mean shear stiffness was 38% off in a change between two of them, and it met the check's bar only without Bi₂Te₃ (Zhao et al., 2014), which had been set aside beforehand. It was too low in every case, and by 26 to 62% in the tellurides, among them MnBi₂Te₄ (Bartram et al., 2022), the only magnet or ternary, and one crystal's softer direction was threefold off (Froehlicher et al., 2017). Against breathing modes the normal stiffness was too low in 17 of 20 crystals, and most of its error is from Bi₂Te₃ and MnBi₂Te₄, whose measurements others contradict. The gap was 0.15 Å wider on average than 26 bulk crystals' (Crystallography Open Database), or 0.08 Å without the four whose outermost atoms are pnictogens. The work of separation missed its bar, and at 0.19 J/m² off in a change did no better than predicting none.", "properties": {"shear stiffness": {"bar": "met", "least_change_taken_as_resolved": "40%"}, "normal stiffness": {"bar": "missed, with an error in a change of 76% on all 20 crystals, against a bar of 28%, and 104% for predicting no change", "least_change_taken_as_resolved": "80%"}, "gap between the layers": {"bar": "missed, with an error in a change of 0.33 Å, against a bar of 0.15, and 0.64 for predicting no change", "least_change_taken_as_resolved": "0.35 Å"}}, "failed": {"work of separation": "an error in a change of 0.19 J/m², against a bar of 0.10 and 0.19 for predicting no change"}}, "start": "The layers began as they lie in a library's structure of the crystal, which a learned potential had relaxed. Their gap began at 2.77 Å. Once relaxed, they were pressed 1.0 Å closer and relaxed again, which led to the same energy, within 0.002 J/m².", "spins": "The calculation has no spin polarisation.", "k_mesh": [16, 16], "values": {"normal_stiffness_GPa_per_nm": 124.5, "breathing_mode_per_cm": 38.8, "breathing_mode_share_of_rigid_motion": 0.99, "shear_stiffness_GPa_per_nm": 40.6, "shear_modes_per_cm": [22.2, 22.3], "gap_between_outermost_nuclei_angstrom": 2.7, "nearest_atoms": "Te–Te", "nearest_distance_angstrom": 3.5, "work_of_separation_J_per_m2": 0.82, "rigid_pull_angstrom_and_J_per_m2": [[-0.355, 0.1226], [-0.175, 0.0245], [0.005, 0.0], [0.185, 0.0203], [0.365, 0.0691], [0.545, 0.1306], [0.725, 0.2001], [0.905, 0.2738], [1.085, 0.3471]], "one_layer_as_it_lies_in_the_joint": {"method": "r²SCAN+rVV10 without spin–orbit coupling", "band_gap_eV": 0}, "bilayer": {"method": "r²SCAN+rVV10 without spin–orbit coupling", "band_gap_eV": 0}}, "structure_before_relaxing": {"lattice_angstrom": [[3.9376, 0.0, 0.0], [-1.9688, 3.4101, 0.0], [0.0, 0.0, 22.68]], "symbols": ["Te", "Rh", "Te", "Te", "Rh", "Te"], "positions_angstrom": [[0.0, 2.273, 9.955], [0.0, 0.0, 8.584], [1.969, 1.137, 7.213], [0.0, 2.273, 15.467], [0.0, 0.0, 14.096], [1.969, 1.137, 12.725]], "layer": [0, 0, 0, 1, 1, 1]}, "structure": {"lattice_angstrom": [[3.8527, 0.0, 0.0], [-1.9264, 3.3366, 0.0], [0.0, 0.0, 22.68]], "symbols": ["Te", "Rh", "Te", "Te", "Rh", "Te"], "positions_angstrom": [[0.0, 2.224, 9.987], [0.0, 0.0, 8.592], [1.926, 1.112, 7.129], [0.0, 2.224, 15.546], [0.0, 0.0, 14.083], [1.926, 1.112, 12.688]], "layer": [0, 0, 0, 1, 1, 1]}, "run_times": ["r²SCAN+rVV10 relaxation of the lattice in the DFT code, 2 runs (6 atoms): 166 to 221 s each on 4 vCPUs (Intel Xeon).", "r²SCAN+rVV10 relaxation, 3 runs (3 to 6 atoms): 27 to 148 s each on 4 vCPUs (Intel Xeon).", "r²SCAN+rVV10 single points, 6 runs (6 atoms): 150 to 1,057 s each on 4 vCPUs (Intel Xeon).", "r²SCAN+rVV10 band edges, 2 runs (3 to 6 atoms): 3 s each on 16 vCPUs (AMD EPYC)."]}